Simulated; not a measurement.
{"formula": "TiSn2O6", "space_group": "P4_2/mnm", "property": "relaxed structure and formation energy", "method": {"name": "r²SCAN", "program": "dft", "known_error": "On oxides and halides in our tests, it missed measured formation enthalpies by 0.07 eV per atom and volumes by 1% on average. Its competing phases and elements may have used one too. Put on one zero, their energies agreed within 0.13 meV per atom in nine of ten, but about one magnetic run in fifty ended in another state."}, "notes": ["A learned potential took the relaxation's first steps, and DFT finished it. No distortion of lower symmetry was looked for, except any that an order of spins or orbitals brings, so the crystal may be unstable against one.", "The values with spin–orbit coupling rest on a further run, with no atom moved. All the others leave it out.", "The hull is built from a list of measured and predicted phases of these elements, in the same method. Most of those were relaxed by a learned potential and then loosely by DFT, which in a few left the potential's cell as it was.", "In our tests the cohesive energies of 22 transition metals missed by 0.4 eV per atom on average, and a compound carries its elements' errors in proportion.", "A label such as O1 counts that element's sites, in the structure's order.", "The formation energy is relative to ω-Ti (lower in r²SCAN than its usual form), grey Sn and O₂ molecules.", "Our list of phases has no other structure of this formula, so none was compared.", "The gap in r²SCAN is typically 20 to 30% too narrow, by our tests."], "values": {"formation_energy_eV_per_atom": -2.322, "energy_above_hull_meV_per_atom": 33, "cohesive_energy_eV_per_atom": 5.46, "band_gap_eV": 2.23, "gap_is_direct": true, "least_direct_gap_eV": 2.23, "density_g_per_cm3": 6.1, "volume_Å3_per_atom": 11.53, "magnetic_order": "none", "formation_energy_with_spin_orbit_eV_per_atom": -2.317, "band_gap_with_spin_orbit_eV": 2.23, "least_direct_gap_with_spin_orbit_eV": 2.23, "dimensions_of_bonding": 3, "is_polar": false, "nearest_neighbours_Å": {"Ti–O": 1.97, "Sn–O": 2.06}, "neighbours": {"Ti": "6 O (4 at 1.97 and 2 at 1.98 Å) [TiO₆ octahedron, angles 80 to 100°]", "Sn": "6 O at 2.06 Å [SnO₆ octahedron, angles 76 to 101°]", "O1": "1 Ti at 1.98 Å and 2 Sn at 2.06 Å", "O2": "1 Ti at 1.97 Å and 2 Sn at 2.06 Å"}, "shortest_distances_of_other_pairs_Å": {"Sn–Sn": 3.12, "Ti–Sn": 3.13}, "lowest_mixture_of_other_formulas": [{"formula": "SnO2", "space_group": "P4_2/mnm", "share_of_atoms": 0.667, "formation_energy_eV_per_atom": -1.869, "structure_is_from": "the Materials Project"}, {"formula": "TiO2", "space_group": "I4_1/amd", "share_of_atoms": 0.333, "formation_energy_eV_per_atom": -3.326, "structure_is_from": "the Materials Project"}], "energy_above_that_mixture_meV_per_atom": 33}, "structure": {"cell": {"a": 4.704, "c": 9.383}, "sites": [["Ti", "2a", 0, 0, 0], ["Sn", "4e", 0, 0, 0.3338], ["O", "4f", 0.2971, 0.2971, 0], ["O", "8j", 0.3089, 0.3089, 0.3395]], "relaxed_in": "r²SCAN", "before_relaxation": {"source": "a calculated one from the Open Quantum Materials Database", "space_group": "P4_2/mnm", "cell": {"a": 4.709, "c": 9.444}, "sites": [["Ti", "2a", 0, 0, 0], ["Sn", "4e", 0, 0, 0.3339], ["O", "4f", 0.2965, 0.2965, 0], ["O", "8j", 0.3087, 0.3087, 0.3396]]}}, "notes_on_the_results": {"notes": ["Through its 6 O, Ti shares edges with 2 Sn, and corners with 8 Sn. Through its 6 O, Sn shares edges with 1 Ti and 1 Sn, and corners with 4 Ti and 4 Sn (Sn–O–Sn 127°).", "The TiO₂ in the mixture lies 14 meV per atom below its usual form, which is in space group P4_2/mnm (COD 9001681).", "The relaxed crystal is itself among the listed phases, one from OQMD.", "No moments survive from a start with parallel spins.", "The band gap is direct, at Γ."]}, "run_times": {"relaxation_and_ground_state": ["The learned potential PET-MAD, first guess at the structure, which DFT may not use (18 atoms): 10 s on 4 vCPUs (Intel Xeon).", "r²SCAN single point, 3 runs (18 atoms): from 6 s (36 k-points) to 11 s (192 k-points) on 4 vCPUs (AMD EPYC), summing to 25 s.", "r²SCAN relaxation (18 atoms, 75 k-points, 5 steps): 10 s on 4 vCPUs (Intel Xeon 6975P-C).", "r²SCAN single point with band energies (18 atoms, 75 k-points, bands at 58 k-points): 6 s on 16 vCPUs (AMD EPYC).", "r²SCAN single point with band energies (18 atoms, 75 k-points, bands at 3 k-points): 4 s on 4 vCPUs (AMD EPYC).", "r²SCAN+SOC single point with band energies (18 atoms, 36 k-points, bands at 10 k-points): 9 s on 16 vCPUs (AMD EPYC).", "Together these used 7.3 vCPU-minutes."]}}